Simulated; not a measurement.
{"formula": "Cr4As3", "space_group": "Cm", "property": "surface energy and work function", "of": {"face": "(0 0 1)", "terminations": ["As, with Cr at 0.16 Å beneath it as cut", "Cr, with As at 1.41 Å beneath it as cut"]}, "method": {"name": "r²SCAN on a slab", "program": "dft", "known_error": "In our r²SCAN tests on four faces of Fe and Ni, work functions were 0.25 to 1.0 eV too low, and Fe's mean surface energy matched measurement; other magnets' are untested."}, "notes": ["The slab was started in the crystal's magnetic order, and no other was tried at the face.", "The surface stress is rough: in our test on one face of a metal, it went from 0.8 to 1.9 N/m with the mesh and the thickness.", "The moments are sizes, for each element's outermost atoms, however deep those lie. Each is within a sphere whose radius is about 0.4 of its atom's shortest bond, so a change in that bond at the face changes the value by that alone.", "The cut breaks 20.6 Cr–As (2.55 to 2.63 Å) and 4.1 Cr–Cr (2.73 Å) bonds per nm², for the two new faces together.", "The slab's two sides differ, so its energy and stress are their means, and any pair of numbers is in the order of the terminations.", "The slab is bare and stoichiometric. A learned potential (PET-OMat) chose its cut and starting positions, from which r²SCAN relaxed it, with its middle held. A reconstruction may have been missed, and no other thickness was tried.", "The remaining notes are on the crystal's structure and ground state.", "r²SCAN puts the magnetic metals Cr, Fe and Co too low in energy beside many of their compounds, so one that has been made can seem unstable, most of all where that element is among its competing phases.", "r²SCAN can give a metal moments that are too large, or that the real one lacks, and can choose the wrong order.", "r²SCAN's large moments on Cr made several metals' volumes over 5% too large in our tests."], "caution": "The crystal's structure or ground state is in some doubt; see the notes after the results.", "structure": {"cell": {"a": 13.219, "b": 3.666, "c": 9.671, "beta": 103.64}, "sites": [["Cr", "2a", 0, 0, 0], ["Cr", "2a", 0.0008, 0, 0.5097], ["Cr", "2a", 0.223, 0, 0.654], ["Cr", "2a", 0.3509, 0, 0.0442], ["Cr", "2a", 0.4364, 0, 0.7728], ["Cr", "2a", 0.5667, 0, 0.214], ["Cr", "2a", 0.6565, 0, 0.9545], ["Cr", "2a", 0.7757, 0, 0.3352], ["As", "2a", 0.0716, 0, 0.7779], ["As", "2a", 0.1889, 0, 0.1516], ["As", "2a", 0.3605, 0, 0.5064], ["As", "2a", 0.6364, 0, 0.4847], ["As", "2a", 0.8137, 0, 0.8389], ["As", "2a", 0.936, 0, 0.2311]], "relaxed_in": "r²SCAN", "starting_structure": "a measured one from the Crystallography Open Database", "slab": {"atoms": 56, "thickness_A": 18.8, "surface_cell": {"a": 3.67, "b": 13.22, "gamma": 90.0}}}, "values": {"mean_surface_energy_J_per_m2": 0.99, "work_function_eV": [4.82, 3.75], "mean_tensile_surface_stress_averaged_over_directions_N_per_m": 0.6, "outer_atoms_move_out_from_slab_middle_A": [{"As": -0.06}, {"Cr": -0.21}], "moment_within_spheres_of_topmost_atoms_μB": [{"Cr": 3.16}, {"Cr": 3.46}], "their_moment_within_spheres_in_the_crystal_μB": [{"Cr": 3.05}, {"Cr": 3.01}]}, "ground_state": {"method": "r²SCAN", "program": "dft", "energy_above_hull_meV_per_atom": 40, "magnetic_order": "antiferromagnetic"}, "notes_on_the_results": {"notes": ["Another cut of this face gives 1.01 J/m², as the mean of its two sides.", "The remaining notes are on the crystal's structure and ground state.", "Its volume ends 7% larger than in the measured structure from which it began, which is beyond the usual error.", "An estimate puts this formula's other structure higher. It rests on a stored DFT result in the DFT code's r²SCAN.", "Against the structure on which the magnetic orders were first compared, the lowest one's relaxation strains the crystal by up to 3.5% and shifts atoms by up to 0.11 Å."]}, "run_times": {"this_property": ["The learned potential PET-OMat, first guess at the structure, which DFT may not use (28 atoms): 9 s on 4 vCPUs (AMD EPYC).", "The learned potential PET-OMat, screening and relaxations of candidate slabs, 4 runs: from 7 s (at most 97 atoms) to 3.2 min (at most 96 atoms, 7 faces) on 16 vCPUs, summing to 5.5 min.", "r²SCAN relaxation in a fixed cell, 6 runs (spin-polarised, cell with vacuum): from 2.0 min (56 atoms, 30 k-points, 5 steps) to 5.1 min (56 atoms, 20 k-points, 7 steps) on 16 vCPUs, summing to 20 min.", "r²SCAN single point, 9 runs (spin-polarised): from 2.2 min (56 atoms, 75 k-points, cell with vacuum) to 6.5 min (56 atoms, 48 k-points, cell with vacuum) on 16 vCPUs, summing to 33 min.", "r²SCAN single point (56 atoms, 288 k-points, spin-polarised): 4.0 min on 32 vCPUs (Intel Xeon).", "Together these used 18 vCPU-hours.", "These runs were for 6 cuts of its faces together."]}}